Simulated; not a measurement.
{"formula": "LiCuP3O9", "space_group": "P2_12_12_1", "property": "altermagnetism and spin splitting", "method": {"name": "r²SCAN+U (U = 3 eV on Cu)", "program": "dft", "known_error": "Its classing of a given order agreed with a second analysis for all 137 antiferromagnets in our tests, and r²SCAN overstated the largest splitting by 40% in the one metal that we set against photoemission (Yang et al., arXiv:2405.12575)."}, "notes": ["These values belong to the calculated collinear order, which may well not be the real one, and another order would have others.", "The remaining notes are on the crystal's structure and ground state.", "In our tests on ten oxides and oxychlorides of divalent Cu, the gap in r²SCAN with a U missed measured ones by 0.4 eV on average, and was from 1.0 too narrow to 0.4 too wide.", "r²SCAN+U can choose the wrong magnetic order, or give one to a crystal that really has none."], "caution": "Some of these results are doubtful; see the notes after them.", "values": {"is_altermagnet": true, "largest_spin_moment_within_a_sphere_μB": 0.78, "wave_type": "d", "mean_splitting_in_the_top_1_eV_of_filled_states_eV": 0.009, "mean_splitting_in_the_bottom_1_eV_of_empty_states_eV": 0.001, "largest_splitting_in_those_filled_states_eV": 0.091, "is_clearly_below_other_sorts_of_order": false, "best_other_order_less_best_altermagnet_meV_per_magnetic_atom": 0.0}, "structure": {"cell": {"a": 8.202, "b": 8.625, "c": 8.714}, "sites": [["Li", "4a", 0.121, 0.0857, 0.1112], ["Cu", "4a", 0.0969, 0.8619, 0.3831], ["P", "4a", 0.0453, 0.6856, 0.0512], ["P", "4a", 0.0676, 0.0597, 0.7332], ["P", "4a", 0.2231, 0.5735, 0.5637], ["O", "4a", 0.0305, 0.2005, 0.6174], ["O", "4a", 0.0615, 0.0858, 0.3489], ["O", "4a", 0.0872, 0.8422, 0.1074], ["O", "4a", 0.1112, 0.5229, 0.7037], ["O", "4a", 0.1198, 0.6381, 0.4371], ["O", "4a", 0.1279, 0.9248, 0.6443], ["O", "4a", 0.1392, 0.3278, 0.1196], ["O", "4a", 0.1663, 0.1196, 0.8652], ["O", "4a", 0.2098, 0.5907, 0.0117]], "relaxed_in": "r²SCAN+U (U = 3 eV on Cu)", "starting_structure": "a measured one from the Crystallography Open Database"}, "ground_state": {"method": "r²SCAN+U", "program": "dft", "energy_above_hull_meV_per_atom": 0, "magnetic_order": "antiferromagnetic", "kind_of_order_is_decided_in_this_method": false}, "notes_on_the_results": {"notes": ["In the calculated order, spins are opposed in all of the Cu–Cu pairs at 4.97 Å and in all at 5.15 Å. The real crystal's pattern can be another.", "It is an altermagnet, of d-wave type. No translation or inversion takes one spin's atoms to the other's, but a twofold screw rotation does. So the two spins' bands are split, with a sign that changes across two surfaces through Γ. Of the orders that were searched, the best that isn't an altermagnet lies within 0.5 meV per Cu of it, which is too close to rank. That compares the best order of each sort on the structure and k-points of the search's rougher runs, and so leaves out what each gains by relaxing. An order that alternates from cell to cell is no altermagnet. For each of the 7 distinct ways to double the cell, the one that is most like this order was also run, with no atom moved from this order's own relaxed structure. The lowest of those, which alternates across the (001) planes, lies within 0.5 meV per Cu of it, which is too close to rank. The energy that is given for the best other order counts the lowest of the doubled cells too.", "The splittings leave out spin–orbit coupling, and are between each band and the same band of the other spin at its k-point. A mean splitting is over a mesh of 251 k-points that is skewed to keep off the planes where symmetry allows no splitting. The largest splitting found in the top 1 eV of the filled states is 0.091 eV, between −0.52 and −0.43 eV from the valence top, at a point near k = (0.25, 0.25, 0). Bands are paired in order of energy, which understates a splitting where they cross. Here k is in the reciprocal axes of the conventional cell.", "The remaining notes are on the crystal's structure and ground state.", "The magnetic order is undecided, since the lowest states are too close to rank with confidence.", "The gap depends on the order: in r²SCAN+U and on the same k-points, another state, with a net moment of 1.0 μB per formula unit, has a gap that is 0.08 eV narrower."]}, "run_times": {"this_property": ["r²SCAN+U single point with band energies (56 atoms, 72 k-points, bands at 125 k-points, spin-polarised): 4.0 min on 16 vCPUs (AMD EPYC).", "r²SCAN+U single point, 8 runs (spin-polarised): from 38 s (56 atoms, 32 k-points) to 79 s (112 atoms, 16 k-points) on 16 vCPUs (AMD EPYC), summing to 8.9 min.", "Together these used 3.5 vCPU-hours."]}}